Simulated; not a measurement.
{"formula": "Sr2InGa4Al3", "space_group": "P-4m2", "property": "electric field gradients and quadrupole couplings", "method": {"name": "r²SCAN", "program": "dft", "known_error": "In our tests on 74 crystals, 83 quadrupole couplings of various elements lay typically 10% from the measured ones, and within 25% four times in five, though small ones can be far off."}, "notes": ["The gradients are for atoms at rest. Vzz is the tensor's principal value of largest size. A coupling is the size of eQVzz/h, for the isotope's tabulated quadrupole moment Q (Stone, IAEA, INDC(NDS)-0833, 2021). A site's number counts its element's sites in the structure's order.", "Spin–orbit coupling is left out, which can move the gradients at and beside In. In our tests it moved some heavy elements' by next to nothing, and Bi's in Bi₂Se₃ by over half."], "caution": "Some of these results are doubtful; see the notes after them.", "values": {"sites": {"Sr": {"Vzz_1e21_V_per_m2": 1.69, "asymmetry": 0.21, "isotope": "87Sr", "quadrupole_coupling_size_MHz": 12.5, "highest_NQR_line_MHz": 2.07}, "In": {"Vzz_1e21_V_per_m2": -7.73, "asymmetry": 0.0, "isotope": "115In", "quadrupole_coupling_size_MHz": 144, "highest_NQR_line_MHz": 24.1}, "Ga1": {"Vzz_1e21_V_per_m2": -7.2, "asymmetry": 0.0, "isotope": "69Ga", "quadrupole_coupling_size_MHz": 29.8, "highest_NQR_line_MHz": 14.9}, "Ga2": {"Vzz_1e21_V_per_m2": -7.11, "asymmetry": 0.0, "isotope": "69Ga", "quadrupole_coupling_size_MHz": 29.4, "highest_NQR_line_MHz": 14.7}, "Ga3": {"Vzz_1e21_V_per_m2": -3.15, "asymmetry": 0.49, "isotope": "69Ga", "quadrupole_coupling_size_MHz": 13.0, "highest_NQR_line_MHz": 6.77}, "Al1": {"Vzz_1e21_V_per_m2": -1.8, "asymmetry": 0.0, "Vzz_axis": "along c", "isotope": "27Al", "quadrupole_coupling_size_MHz": 6.39, "highest_NQR_line_MHz": 1.92}, "Al2": {"Vzz_1e21_V_per_m2": -0.52, "asymmetry": 0.07, "Vzz_axis": "along c (towards a neighbouring Ga)", "isotope": "27Al", "quadrupole_coupling_size_MHz": 1.85, "highest_NQR_line_MHz": 0.555}}}, "structure": {"cell": {"a": 4.499, "c": 10.946}, "sites": [["Sr", "2g", 0, 0.5, 0.2598], ["In", "1a", 0, 0, 0], ["Ga", "1c", 0.5, 0.5, 0.5], ["Ga", "1d", 0, 0, 0.5], ["Ga", "2g", 0, 0.5, 0.857], ["Al", "1b", 0.5, 0.5, 0], ["Al", "2g", 0, 0.5, 0.6252]], "relaxed_in": "r²SCAN", "starting_structure": "a calculated one from the Alexandria database"}, "ground_state": {"method": "r²SCAN", "program": "dft", "energy_above_hull_meV_per_atom": 35, "magnetic_order": "none"}, "notes_on_the_results": {"notes": ["By Löwdin's projections, Al1's p orbital along the axis of Vzz holds 0.73 electrons, and the two across it 0.59 each on average; Al2's p orbital along the axis of Vzz holds 0.70 electrons, and the two across it 0.70 each on average. These counts move charge from anions to cations, so they compare only between sites with like neighbours, and to about 0.03 electron. In our tests an imbalance of under 0.2 electron followed the gradient poorly.", "At Sr, In, Ga1, Ga2 and Ga3, a coarser mesh of k-points may change the gradient by up to a quarter, or by 0.04 × 10²¹ V/m² where it is small."]}, "run_times": {"this_property": ["r²SCAN single point with electric field gradients (10 atoms, 1,690 k-points): 20 s on 16 vCPUs (AMD EPYC).", "r²SCAN single point with electric field gradients (10 atoms, 784 k-points): 36 s on 4 vCPUs (AMD EPYC).", "r²SCAN single point (10 atoms, 384 k-points): 28 s on 4 vCPUs (AMD EPYC).", "Together these used 9.6 vCPU-minutes."]}}